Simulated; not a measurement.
{"formula": "YbCd6", "space_group": "I23", "property": "sound speeds, the Debye temperature, and rough estimates of the thermal conductivity", "method": {"name": "Christoffel's equation for sound, starting from the crystal as relaxed in BLYP", "program": "dft", "in_general": "The elastic constants, from strained cells in the ground state's own method, give the speeds and the Debye temperature. Cahill's model gives the conductivity of a glass, and Slack's formula a rough one for the crystal, with no scattering calculated and the anharmonicity guessed from Poisson's ratio. In our test on 51 measured crystals, with r²SCAN's elastic constants, Slack's was typically off by a factor of 2.6, either way. The ground state's own program gives the stresses. Our own scripts fit the elastic constants to them, and apply the published formulas.", "caveats": ["In the real crystal, the Cd₄ tetrahedron at the centre of each cluster takes several orientations at random. Here they all have the same idealised one, with corners on the threefold axes."]}, "caution": "Some of these results are doubtful; see the notes after them.", "structure": {"cell": {"a": 16.327}, "sites": [["Yb", "24f", -0.0016, 0.1886, 0.3018], ["Cd", "24f", 0.0003, 0.2392, 0.0934], ["Cd", "8c", 0.4341, 0.4341, 0.4341], ["Cd", "24f", 0.2015, 0.1182, 0.3385], ["Cd", "8c", 0.157, 0.157, 0.157], ["Cd", "24f", -0.0018, 0.4027, 0.3497], ["Cd", "12d", 0.4053, 0, 0], ["Cd", "8c", 0.8294, 0.8294, 0.8294], ["Cd", "24f", 0.7982, 0.8822, 0.6564], ["Cd", "12e", 0.1963, 0, 0.5]], "relaxed_in": "BLYP", "starting_structure": "one of 1971 from the Crystallography Open Database, in which we moved one misplaced Cd site"}, "values": {"longitudinal_sound_speed_of_a_polycrystal_in_km/s": null, "shear_sound_speed_of_a_polycrystal_in_km/s": null, "Debye_mean_of_the_sound_speeds_in_km/s": null, "highest_sound_speed_in_any_direction_in_km/s": null, "lowest_sound_speed_in_any_direction_in_km/s": null, "acoustic_impedance_of_a_polycrystal_in_MRayl": null, "Debye_temperature_from_the_elastic_constants_in_K": null, "least_lattice_thermal_conductivity_at_300_K_by_Cahill's_model_in_W/(m_K)": null, "lattice_thermal_conductivity_at_300_K_by_Slack's_formula_in_W/(m_K)": null}, "notes_on_the_results": {"notes": ["Sound, from the elastic constants by the DFT code's BLYP: there are no speeds to give.", "Stiffness: a strain of about 2% moves atoms by up to 1.08 Å, too far for the stresses to be taken as linear in it, so there are no reliable elastic constants. The crystal is very soft along that motion, or unstable. Atoms of the site Cd2 move furthest, one of them roughly along [210], under the strain ε₃ = −2%, ε₆ = +3%.", "A linear fit to the stresses all the same gives, in GPa, C₁₁ = 45.2, C₁₂ = 20.0, C₄₄ = 7.3 (atoms relaxed under strains of about 2%). Hill's mean of those gives a bulk modulus of 28.4 GPa and a shear modulus of 9.1 GPa. These numbers may be far off, and don't count as results."]}, "run_times": {"this_calculation": ["BLYP relaxation in a fixed cell for the elastic constants, 2 runs (84 atoms, 4×4×4 k-mesh): 3.9 h (12 steps) and 5.0 h (14 steps) on 32 vCPUs (AMD EPYC)."]}}